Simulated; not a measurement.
{"material": "amorphous As₂₆Se₇₄", "family": "infrared chalcogenide glasses", "design": {"base": "Se", "second": "As", "second_percent": 26, "third": null, "third_percent": 0, "fourth": null, "fourth_percent": 0}, "nominal_atomic_percent": {"As": 26.0, "Se": 74.0}, "method": "One cell of this glass, which learned potentials quenched from the melt and DFT then relaxed. One cell's values scatter about the glass's. The melts were cooled under a load, which was chosen to bring six trial glasses near their measured densities. So fast a quench leaves more disorder than a real glass has, and the composition may really crystallise or unmix. VASP then calculated the cells in r²SCAN+rVV10 at one k-point, without spin. A cell counts as relaxed if no force is over 0.15 eV/Å. A learned potential proposes how the ions follow a strain or a field, and directions in which it slides are pinned. That can leave one cell's modulus a fifth too high. The moduli are Voigt's averages, an upper bound. Neighbours are counted within 0.4 Å of the sum of their covalent radii but not across four-membered rings, and their means are over the atoms. The mean bond length averages each kind of bond's median. The formation energy is from the elements' crystals and molecules, whose runs had their own cutoff and k-meshes, with no correction. The electrons' responses are plain r²SCAN's. The spectrum is of independent electrons on a finer mesh, with the empty bands raised by HSE06's shift. Tauc's line is fitted where α is 100,000 to 400,000 per cm. The index is at 1550 nm, from that spectrum alone. The index leaves out the defects' absorption, below the Tauc gap or under 0.25 eV in r²SCAN. A nearly gapless cell's index can be a fifth from the others'.", "check_against_measurements": {"summary": "Against measurements on chalcogenide films and glasses, this method's mean error, and its root-mean-square error in a change, were: density 3% low and 4% (32 cases, and 1 with no value); Young's modulus 14% low and 20% (32 cases); index 7% high and 11% (18 cases); dielectric constant κ 4% high and 24% (8 cases, and 2 with no value); Tauc gap 22% low and 29% (27 cases). Over amorphous materials of all sorts, they were 1% high and 2% for 50 bond lengths, and 1% high and 13% for 53 coordination numbers. Between like materials the Tauc gap did no better than predicting no change. There were too few cases to judge dielectric constant κ. No formation energy or thermal conductivity was compared.", "properties": {"density": {"bar": "met", "least_change_taken_as_resolved": "10%"}, "Young's modulus": {"bar": "missed, with an error in a change of 20%, against a bar of 13% and 44% for predicting no change", "least_change_taken_as_resolved": "22%"}, "refractive index": {"bar": "missed, with an error in a change of 11%, against a bar of 3.5% and 22% for predicting no change", "least_change_taken_as_resolved": "13%"}, "mean bond length": {"bar": "missed, with an error in a change of 2.7% among films, against a bar of 2% and 22% for predicting no change", "least_change_taken_as_resolved": "4%"}, "mean coordination number": {"bar": "missed, with an error in a change of 13% (15% among films), against a bar of 10% and 69% for predicting no change", "least_change_taken_as_resolved": "17%"}}, "failed": {"Tauc gap, between like materials": "an error in a change of 29%, against a bar of 9% and 24% for predicting no change"}}, "atoms_in_the_cell": {"As": 26, "Se": 74}, "density_g_per_cm3": 4.41, "youngs_modulus_gpa": 12.699, "mean_coordination": 2.26, "mean_bond_length_angstrom": 2.407, "formation_energy_ev_per_atom": 0.007, "static_dielectric_constant": 9.785, "refractive_index": 2.773, "tauc_gap_ev": 1.566, "bulk_modulus_gpa": 11.818, "shear_modulus_gpa": 4.807, "electronic_dielectric_constant": 7.496, "hse06_gap_between_levels_at_gamma_ev": 1.831, "failures": [], "structure_from_the_learned_potential": {"cubic_cell_side_angstrom": 14.306, "positions_angstrom": {"As": [[9.796, 10.586, 5.695], [8.655, 4.085, 7.205], [13.36, 6.799, 4.942], [3.711, 5.042, 5.622], [7.94, 13.421, 4.962], [9.269, 9.937, 8.901], [10.536, 3.033, 3.993], [1.959, 12.923, 6.036], [13.488, 9.087, 7.975], [8.427, 8.675, 0.052], [1.941, 2.655, 3.954], [10.33, 13.359, 12.504], [5.058, 9.08, 13.467], [0.265, 5.736, 14.205], [11.252, 10.365, 14.298], [13.143, 1.189, 5.391], [10.123, 5.827, 12.284], [10.14, 12.471, 2.465], [6.554, 6.975, 8.58], [6.141, 2.204, 7.571], [11.282, 6.926, 1.127], [2.576, 13.276, 2.718], [10.667, 2.572, 0.128], [2.926, 6.114, 9.041], [10.274, 1.399, 10.158], [6.025, 10.414, 7.55]], "Se": [[6.48, 14.156, 7.901], [2.04, 7.057, 0.92], [4.541, 1.657, 0.087], [8.753, 14.075, 1.323], [13.249, 5.82, 1.929], [1.771, 9.799, 12.658], [8.983, 8.627, 6.902], [10.717, 0.749, 7.841], [6.973, 12.088, 13.641], [4.41, 4.754, 1.989], [14.132, 4.349, 9.461], [1.084, 1.753, 6.031], [13.888, 0.146, 8.672], [1.796, 12.691, 11.066], [8.999, 13.673, 10.472], [13.199, 11.39, 0.997], [7.76, 11.092, 4.428], [3.956, 6.116, 0.012], [7.726, 2.388, 5.733], [7.592, 6.915, 1.519], [9.518, 3.746, 1.873], [10.368, 5.428, 4.372], [6.983, 10.179, 9.714], [12.574, 6.174, 9.564], [8.742, 2.407, 12.986], [12.087, 0.385, 11.56], [4.663, 2.409, 12.188], [5.927, 3.222, 1.173], [10.413, 5.324, 9.905], [11.861, 2.634, 6.945], [12.994, 12.362, 9.033], [0.084, 8.904, 11.374], [4.233, 2.817, 4.782], [0.003, 2.288, 13.244], [12.061, 13.428, 1.348], [0.581, 7.814, 6.486], [1.362, 3.648, 0.367], [5.035, 5.884, 10.204], [6.783, 7.756, 3.526], [7.741, 3.072, 9.213], [13.167, 11.262, 6.9], [6.325, 0.891, 11.466], [12.413, 8.346, 13.785], [1.612, 5.004, 4.341], [12.81, 9.009, 4.07], [8.087, 4.663, 12.74], [1.901, 14.288, 9.335], [11.759, 4.271, 13.109], [7.071, 8.161, 12.453], [2.615, 10.641, 6.76], [11.545, 6.024, 6.335], [4.432, 8.057, 3.266], [3.936, 13.531, 4.721], [12.888, 2.644, 3.459], [3.471, 8.282, 11.828], [1.622, 4.969, 10.803], [7.233, 10.551, 1.067], [10.312, 13.683, 4.553], [11.205, 11.156, 12.008], [4.054, 10.276, 3.755], [5.041, 11.276, 12.452], [7.022, 0.055, 2.933], [9.439, 11.977, 7.63], [5.15, 13.939, 9.831], [0.446, 0.182, 14.138], [5.019, 8.194, 7.227], [3.655, 11.406, 1.666], [10.832, 8.604, 2.899], [6.794, 5.523, 6.67], [1.113, 9.567, 9.28], [3.069, 4.104, 7.726], [4.011, 11.371, 8.503], [0.761, 12.319, 4.032], [2.401, 13.659, 13.136]]}}, "structure_relaxed_by_dft": {"cubic_cell_side_angstrom": 14.315, "positions_angstrom": {"As": [[9.689, 10.479, 5.754], [8.563, 4.088, 7.215], [13.282, 6.814, 4.98], [3.611, 5.124, 5.698], [7.892, 13.395, 5.036], [9.193, 9.829, 9.079], [10.552, 2.962, 3.959], [2.107, 12.995, 5.984], [13.504, 9.241, 7.866], [8.454, 8.705, 0.076], [2.018, 2.744, 3.846], [10.511, 13.414, 12.51], [5.048, 9.069, 13.501], [0.303, 5.728, 14.173], [11.373, 10.421, 14.238], [13.173, 1.135, 5.31], [10.008, 5.876, 12.273], [10.153, 12.442, 2.52], [6.468, 6.945, 8.581], [6.055, 2.146, 7.669], [11.345, 6.956, 1.107], [2.698, 13.241, 2.598], [10.701, 2.631, 0.091], [2.838, 6.146, 9.12], [10.323, 1.408, 10.056], [5.983, 10.418, 7.627]], "Se": [[6.472, 14.119, 7.988], [2.156, 7.018, 0.799], [4.527, 1.56, 0.174], [8.884, 14.197, 1.473], [13.354, 5.93, 1.929], [1.749, 9.859, 12.621], [8.964, 8.539, 7.054], [10.632, 0.75, 7.709], [7.076, 12.063, 13.687], [4.482, 4.747, 1.895], [13.996, 4.434, 9.59], [1.126, 1.748, 5.869], [14.054, 0.262, 8.584], [1.812, 12.711, 11.057], [9.049, 13.71, 10.553], [13.255, 11.351, 1.142], [7.641, 11.053, 4.527], [4.046, 6.058, 14.179], [7.616, 2.332, 5.812], [7.758, 6.943, 1.646], [9.545, 3.776, 1.84], [10.416, 5.38, 4.363], [6.896, 10.117, 9.807], [12.465, 6.307, 9.656], [8.807, 2.427, 12.928], [12.174, 0.447, 11.417], [4.632, 2.351, 12.286], [5.962, 3.116, 1.218], [10.356, 5.323, 9.903], [11.831, 2.588, 6.812], [12.976, 12.547, 8.814], [0.12, 8.914, 11.287], [4.239, 2.947, 4.819], [14.293, 2.287, 13.177], [12.147, 13.395, 1.541], [0.556, 7.844, 6.458], [1.345, 3.623, 0.327], [4.983, 5.882, 10.232], [6.87, 7.825, 3.592], [7.724, 3.081, 9.246], [13.238, 11.415, 6.735], [6.321, 0.897, 11.512], [12.477, 8.364, 13.756], [1.612, 5.07, 4.268], [12.762, 9.03, 4.075], [8.042, 4.659, 12.889], [2.003, 14.307, 9.325], [11.728, 4.406, 13.121], [7.051, 8.084, 12.529], [2.664, 10.7, 6.711], [11.475, 5.994, 6.389], [4.501, 7.93, 3.227], [4.048, 13.572, 4.588], [12.865, 2.555, 3.349], [3.506, 8.39, 11.771], [1.531, 4.972, 10.875], [7.246, 10.536, 1.132], [10.261, 13.557, 4.708], [11.569, 11.305, 12.0], [3.868, 10.078, 3.719], [5.093, 11.323, 12.559], [6.999, 14.193, 2.892], [9.497, 11.83, 7.754], [5.151, 13.854, 9.918], [0.357, 0.186, 14.093], [4.944, 8.208, 7.259], [3.63, 11.273, 1.623], [10.793, 8.573, 2.909], [6.653, 5.474, 6.656], [1.101, 9.734, 9.209], [2.851, 4.168, 7.765], [3.98, 11.387, 8.552], [0.875, 12.385, 4.003], [2.349, 13.681, 13.146]]}}, "run_times": ["melt and quench on a learned NEP in LAMMPS, and an anneal on PET-MAD-S 1.6, 6 runs (100 atoms): 706 to 1,619 s each on 4 vCPUs (AMD EPYC, Intel Xeon).", "r²SCAN+rVV10 relaxation in VASP, 6 runs (100 atoms): 353 to 1,552 s each on 16 vCPUs (AMD EPYC, Intel Xeon).", "r²SCAN response to a field in VASP, with no result: 131 s on 16 vCPUs (AMD EPYC).", "r²SCAN+rVV10 elastic constants in VASP, 6 runs (100 atoms): 645 to 2,180 s each on 16 vCPUs (AMD EPYC, Intel Xeon).", "HSE06 levels in VASP, 4 runs (100 atoms): 149 to 253 s each on 16 vCPUs (AMD EPYC).", "r²SCAN optical spectrum in VASP, 4 runs (100 atoms): 424 to 625 s each on 16 vCPUs (AMD EPYC, Intel Xeon).", "r²SCAN response to a field in VASP, 3 runs (100 atoms): 1,269 to 2,704 s each on 16 vCPUs (AMD EPYC, Intel Xeon).", "r²SCAN+rVV10 force constants in VASP, 3 runs (100 atoms): 632 to 756 s each on 16 vCPUs (AMD EPYC)."]}